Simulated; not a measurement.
{"formula": "RbKCuCl4", "space_group": "P2_1/m", "property": "Bader charges", "method": {"name": "r²SCAN+U+rVV10 (U = 3 eV on Cu), with Bader's analysis of the density", "program": "our DFT code", "known_error": "In our tests on over 100 crystals, our DFT code's and VASP's mean charges of an element differed by 0.01 e in the median, and by about 0.3 e at most, in perchlorates, where our DFT code's match a calculation with all the electrons."}, "notes": ["Sites are numbered by element in the order of the structure's list, and are given only where an element's atoms differ by 0.05 e or more.", "A Bader charge is not an oxidation state: in a salt it's usually smaller, and in an alloy it also counts how the atoms share the space.", "Our own script averages the atoms' charges, and gives any maximum of the density on a bond between two like atoms of a non-metal or metalloid to those atoms.", "The remaining notes are on the crystal's structure and ground state.", "In our tests on five chlorides and bromides, the gap in r²SCAN with a U was up to 1.5 eV too narrow.", "r²SCAN+U+rVV10 can choose the wrong magnetic order, or give one to a crystal that really has none."], "structure": {"cell": {"a": 6.714, "b": 6.688, "c": 9.172, "beta": 109.7}, "sites": [["Rb", "2e", 0.1872, 0.25, 0.4113], ["K", "2e", 0.2899, 0.25, 0.9618], ["Cu", "2e", 0.6963, 0.25, 0.788], ["Cl", "2e", 0.8758, 0.25, 0.051], ["Cl", "2e", 0.9212, 0.25, 0.6511], ["Cl", "4f", 0.5299, 0.0005, 0.2698]], "relaxed_in": "r²SCAN+U+rVV10 (U = 3 eV on Cu)", "starting_structure": "a calculated one from the Alexandria database"}, "values": {"mean_charges_e": {"Rb": 0.87, "K": 0.86, "Cu": 0.96, "Cl": -0.67}, "charges_of_unlike_sites_e": {"Cl1": -0.74, "Cl2": -0.72, "Cl3": -0.62}, "mean_basin_volumes_Å3": {"Rb": 27.9, "K": 20.7, "Cu": 12.6, "Cl": 33.1}}, "ground_state": {"method": "r²SCAN+U+rVV10", "program": "our DFT code", "energy_above_hull_meV_per_atom": 41, "magnetic_order": "antiferromagnetic"}, "run_times": {"this_property": ["Our DFT code, r²SCAN+U+rVV10 single point with Bader charges (28 atoms, 48 k-points, spin-polarised): 1.9 min on 16 vCPUs (Intel Xeon)."]}}